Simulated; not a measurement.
{"molecule": "Cr(CO)4(PH3)", "what": "The cross section and rate for the ionisation of tetracarbonyl(phosphine)chromium by electrons, with its polarisability, in the gas", "formula": "C4H3CrO4P", "ligands": {"CO": "carbonyl", "PH3": "phosphine"}, "about": "Each species is calculated as one molecule in vacuum, in its lowest form found. Molecules are chosen to fill series, and some have never been made.", "series": ["The ions of M(CO)4(PH3), in the gas", "The ions of Cr(CO)4L (L neutral), in the gas"], "method": {"structure": "The lowest form found of the neutral, a singlet, from starts that the learned potential OrbMol-v2 proposed. It was relaxed in ωB97X-D3(BJ), in PySCF.", "cross_section": "The binary-encounter-Bethe (BEB) model of Kim and Rudd (Phys. Rev. A 50, 3954), a formula with no fitted constant, on the binding and kinetic energies of Hartree–Fock orbitals from PySCF 2.15.1. Those are in def2-TZVP. The level with the largest share (99%) of the orbital that ωB97X-D3(BJ)'s ion lacks is moved to ωB97M-V's vertical ionisation energy, as is any that lies above that, and the others keep Hartree–Fock's energies, which are often too deep. The rates depend strongly on those levels, so they're rougher than the peak. It's the total over all the ions that a collision gives, but leaves out excitation followed by autoionisation. Orbitals of like energies are listed together. Atoms beyond Ne have that basis uncontracted, and SBKJC core potentials, after Huo and Kim (Chem. Phys. Lett. 319, 576). Ionisation from those cores is left out.", "on_G₀W₀'s_levels": "The same sum, on ωB97X-D3(BJ)'s orbitals in that basis, with their binding energies from PySCF's G₀W₀ (density-fitted, by analytic continuation), and with no level moved. Each estimates a band of the photoelectron spectrum, without spin–orbit coupling, though beyond about 20 eV a real band often breaks up into satellites. Levels that DFT puts deeper than 40 eV only keep DFT's energies, and are marked so. A level's make-up is Löwdin's, in the free atoms' orbitals.", "dipole_and_polarisability": "ωB97M-V without its VV10 term, in PySCF, with all electrons in x2c-TZVPPall and diffuse functions. The polarisability is the electronic part alone, from the dipole in small static fields."}, "checks_against_measurements": ["On 1 measured peak cross section of a transition metal's compound, BEB on Hartree–Fock's levels is off by 0.30 Å² (2.0%), but that is too few to judge. BEB on G₀W₀'s levels is off by 9.7%.", "The rates, and the cross sections away from the peak, aren't checked.", "On 23 measured first photoelectron bands of transition metals' compounds (mostly closed shells), G₀W₀ is off by a mean of 0.25 eV (2.6%) and at most 0.7 eV, which passes the limit of 5% that was set beforehand. Their deeper levels aren't checked.", "On 16 measured polarisabilities (of hydrides, halides, three metallocenes and OsO4), ωB97M-V is off by a mean of 0.31 Å³ (3.6%), which passes the limit of 6% that was set beforehand, as do its trends. It had no case like this one, so this counts as unchecked."], "doubts": ["Some of these results are doubtful; see the notes after them."], "vertical_ionisation_energy_eV": {"ωB97M-V": 7.39, "PBE0-D3(BJ)": 7.62, "r²SCAN-D4": 7.84, "B2GP-PLYP-D3(BJ)": 8.47}, "Hartree–Fock_orbitals_[binding_eV,kinetic_eV,electrons]": [[8.5, 84.5, 2], [9.0, 96.0, 2], [9.2, 101.3, 2, "moved to the ionisation energy"], [12.4, 23.9, 2], [15.2, 28.4, 2], [15.4, 24.4, 2], [15.9, 52.7, 4], [16.0, 46.8, 2], [16.6, 53.7, 4], [17.2, 50.8, 8], [17.5, 49.5, 4], [18.7, 51.2, 2], [21.2, 70.1, 4], [21.6, 69.6, 2], [22.2, 57.9, 2], [24.6, 11.1, 2], [40.5, 77.2, 8], [60.6, 83.1, 6], [95.6, 45.7, 2], [309.1, 436.2, 8], [561.5, 794.4, 8]], "BEB_cross_section_Å²": {"8 eV": 0.0661, "10 eV": 0.519, "12 eV": 1.09, "15 eV": 2.06, "20 eV": 4.93, "30 eV": 10.7, "50 eV": 16.1, "70 eV": 17.9, "100 eV": 18.2, "200 eV": 15.5, "500 eV": 9.67, "1000 eV": 6.01}, "its_peak": {"eV": 90, "Å²": 18.3}, "BEB_rate_coefficient_for_Maxwellian_electrons_m³_per_s": {"kT = 2 eV": {"value": 6e-16, "with_the_methods'_highest_and_lowest_ionisation_energies": [4.5e-16, 6e-16]}, "kT = 3 eV": {"value": 3.6e-15, "with_the_methods'_highest_and_lowest_ionisation_energies": [3e-15, 3.6e-15]}, "kT = 5 eV": {"value": 2.1e-14, "with_the_methods'_highest_and_lowest_ionisation_energies": [1.9e-14, 2.1e-14]}, "kT = 10 eV": {"value": 1.1e-13, "with_the_methods'_highest_and_lowest_ionisation_energies": [1e-13, 1.1e-13]}}, "on_G₀W₀'s_levels": {"G₀W₀_levels_[binding_eV,kinetic_eV,electrons,make-up]": [[7.4, 98.8, 2, "72% Cr 3d"], [7.6, 93.6, 4, "68% Cr 3d, 20% O 2p"], [11.7, 27.5, 2, "60% P 3p"], [13.6, 46.9, 2, "30% C 2s, 24% O 2p"], [13.7, 57.9, 2, "27% C 2s, 25% O 2p"], [14.0, 51.5, 2, "23% O 2p, 20% C 2s"], [14.5, 34.5, 4, "29% P 3p, 28% H 1s"], [14.8, 52.3, 4, "63% O 2p, 26% C 2p"], [15.4, 51.1, 8, "58% O 2p, 30% C 2p"], [15.7, 49.6, 4, "56% O 2p, 34% C 2p"], [16.0, 55.4, 2, "46% O 2p, 21% C 2p"], [18.1, 70.3, 4, "54% O 2p, 20% O 2s"], [18.5, 69.6, 2, "54% O 2p, 20% O 2s"], [18.9, 55.9, 2, "30% C 2s, 29% O 2p"], [21.9, 10.7, 2, "56% P 3s, 35% H 1s"], [33.8, 78.2, 4, "58% O 2s"], [34.3, 78.5, 4, "58% O 2s"], [52.5, 82.7, 6, "98% Cr 3p", "DFT's"], [82.4, 45.4, 2, "94% Cr 3s", "DFT's"], [282.5, 435.4, 8, "99% C 1s", "DFT's"], [524.8, 793.7, 8, "100% O 1s", "DFT's"]], "BEB_cross_section_Å²": {"8 eV": 0.154, "10 eV": 0.858, "12 eV": 1.54, "15 eV": 2.88, "20 eV": 7.06, "30 eV": 13.7, "50 eV": 19.6, "70 eV": 21.4, "100 eV": 21.5, "200 eV": 18.1, "500 eV": 11.1, "1000 eV": 6.89}, "its_peak": {"eV": 86, "Å²": 21.7}, "BEB_rate_coefficient_for_Maxwellian_electrons_m³_per_s": {"kT = 2 eV": 9.4e-16, "kT = 3 eV": 5.3e-15, "kT = 5 eV": 2.9e-14, "kT = 10 eV": 1.4e-13}, "agreement": "Its first level, at 7.41 eV, is within 1% of ωB97M-V's vertical ionisation energy. Its peak is 19% above that on Hartree–Fock's levels, and its rate at kT = 3 eV is 47% above theirs."}, "in_ωB97M-V": {"dipole_moment_D": 4.47, "mean_polarisability_Å³": 18.8}, "atoms_in_ωB97X-D3(BJ)_Å": "Cr 0.000 0.000 0.000; C 1.764 0.131 -0.698; O 2.797 0.205 -1.185; C -0.639 -0.168 -1.711; O -1.042 -0.284 -2.785; C -1.780 -0.150 0.651; O -2.875 -0.246 0.972; C -0.178 1.867 -0.083; O -0.305 3.002 -0.183; P 0.262 -2.291 0.212; H -0.863 -3.134 0.084; H 0.763 -2.847 1.415; H 1.120 -2.978 -0.671", "notes_on_the_results": {"doubts": ["The double hybrid lies 0.63 eV outside the other functionals' range for the vertical ionisation energy. Either side may be wrong, as where one determinant describes a species badly."]}, "run_times": ["ωB97X-D3(BJ) relaxations of a neutral species, with its vibrations, and its single points in four functionals and with spin–orbit coupling, and its ions at that structure, its Hartree–Fock orbitals and its dipole in small fields, in PySCF (13 atoms): 1,021 s on 8 vCPUs (AMD EPYC).", "ωB97X-D3(BJ) single points of a neutral and its cation, with the neutral's Hartree–Fock orbitals and G0W0 levels, in PySCF (13 atoms): 235 s on 8 vCPUs (Intel Xeon)."]}